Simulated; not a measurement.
{"formula": "La7Ta3W4O30", "space_group": "P-1", "property": "band gap", "method": {"name": "HSE06, without phonons or spin–orbit coupling, but for the values that name the coupling", "program": "dft"}, "notes": ["HSE06's band edges were sought on its k-mesh, at points where the ground state's bands lie at or near their edges, and where its own levels pointed to a narrower gap. So a place that symmetry doesn't fix is usually taken from those bands, and is only rough.", "The change that spin–orbit coupling makes to the gap is from HSE06 made self-consistent with it.", "Coordinates of k are in the reciprocal axes of the conventional cell."], "structure": {"cell": {"a": 6.871, "b": 10.127, "c": 10.136, "alpha": 114.91, "beta": 103.21, "gamma": 102.78}, "sites": [["La", "1a", 0, 0, 0], ["La", "2i", 0.1239, 0.5688, 0.7671], ["La", "2i", 0.3593, 0.2355, 0.8089], ["La", "2i", 0.4526, 0.8157, 0.5708], ["Ta", "1d", 0.5, 0, 0], ["Ta", "2i", 0.1491, 0.7867, 0.1714], ["W", "2i", 0.0213, 0.1692, 0.3798], ["W", "2i", 0.3599, 0.3824, 0.2127], ["O", "2i", 0.0107, 0.9487, 0.2254], ["O", "2i", 0.0288, 0.6539, 0.5234], ["O", "2i", 0.0541, 0.3345, 0.79], ["O", "2i", 0.0734, 0.283, 0.0591], ["O", "2i", 0.2078, 0.9527, 0.6093], ["O", "2i", 0.2165, 0.8623, 0.8266], ["O", "2i", 0.2125, 0.2258, 0.2818], ["O", "2i", 0.2476, 0.2021, 0.5365], ["O", "2i", 0.2626, 0.655, 0.0419], ["O", "2i", 0.2896, 0.537, 0.3388], ["O", "2i", 0.3626, 0.9668, 0.1418], ["O", "2i", 0.3886, 0.8641, 0.3499], ["O", "2i", 0.3936, 0.1767, 0.0374], ["O", "2i", 0.4027, 0.6152, 0.6593], ["O", "2i", 0.4937, 0.5176, 0.864]], "relaxed_in": "r²SCAN", "starting_structure": "a calculated one from the Materials Project"}, "values": {"band_gap_eV": 4.92, "gap_type": "indirect, but nearly direct", "valence_top_at": "zone-boundary point k = (0, 0.5, 0)", "conduction_bottom_at": "Γ", "least_direct_gap_eV": 4.95, "least_direct_gap_at": "near k = (0.09, 0.34, −0.08)", "band_gap_with_spin_orbit_eV": 4.85, "least_direct_gap_with_spin_orbit_eV": 4.87}, "ground_state": {"method": "r²SCAN", "program": "dft", "energy_above_hull_meV_per_atom": 0, "band_gap_eV": 3.85, "band_gap_with_spin_orbit_eV": 3.78, "magnetic_order": "none"}, "notes_on_the_results": {"on_the_method": {"known_error": "In our tests on 35 oxides of early transition metals to which it gave over 4 eV, HSE06's gap was always wider than the measured one, mostly an edge of absorption, by 1.0 eV on average."}}, "run_times": {"this_property": ["HSE06 single point with band energies, 2 runs (44 atoms, 12 k-points): 51 s (bands at 2 k-points) and 60 s (bands at 9 k-points) on 16 vCPUs (AMD EPYC).", "HSE06+SOC single point with band energies (44 atoms, 12 k-points, bands at 2 k-points): 4.5 min on 32 vCPUs (AMD EPYC).", "Together these used 2.9 vCPU-hours."]}}